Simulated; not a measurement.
{"formula": "La3NS3", "space_group": "Pnma", "property": "Seebeck coefficient against doping and temperature", "of": {"carriers": "electrons"}, "method": {"name": "Boltzmann equation at a constant relaxation time, on HSE06's bands with spin–orbit coupling, as our own script fitted them to its levels and r²SCAN's", "program": "The DFT code and BoltzTraP2 26.3.1", "known_error": "In our only tests with gaps over 1 eV in r²SCAN, on three oxides and TiCoSb, whose gaps reach 2.2 eV, it fell short of all 14 measured coefficients, typically by a third. Our checks add no k-points between the lines that a note describes, so a value can occasionally be off by several times what they show, above all where many bands cross near an edge, as in a supercell."}, "notes": ["Each mass is that of one parabolic band with as many electrons and the same conductivity or Seebeck coefficient.", "The values without an axis are for grains of all orientations side by side.", "While one sign of carrier conducts, the coefficient depends on how the relaxation time changes with energy, and not on its length. The second set of values has scattering in proportion to the density of states, which in doped crystals missed measurements by more, nearly always falling short, and sometimes had the wrong sign.", "The highest power factor is sought among the dopings of 10¹⁷ to 10²¹ per cm³ that give the coefficient the carriers' own sign, and leave the Fermi level within 0.5 eV of the gap.", "Doping only moves the Fermi level in the static crystal's bands, which is crude at 10²¹ per cm³. Phonon drag and polarons are left out, and whether the crystal can be so doped or so heated isn't calculated.", "The remaining notes are on the crystal's structure and ground state.", "The gap in r²SCAN is typically 20 to 30% too narrow, by our tests."], "structure": {"cell": {"a": 12.317, "b": 4.165, "c": 13.268}, "sites": [["La", "4c", 0.0364, 0.25, 0.1522], ["La", "4c", 0.0913, 0.25, 0.626], ["La", "4c", 0.226, 0.25, 0.8693], ["N", "4c", 0.0525, 0.25, 0.7978], ["S", "4c", 0.0751, 0.25, 0.3925], ["S", "4c", 0.2681, 0.25, 0.203], ["S", "4c", 0.3579, 0.25, 0.5003]], "relaxed_in": "r²SCAN", "starting_structure": "a calculated one from the Materials Project"}, "values": {"net_doping_per_cm3": [1e+18, 1e+19, 1e+20, 1e+21], "seebeck_coefficient_microvolt_per_K": {"300 K": [-420, -228, -80, null], "600 K": [-513, -317, -140, null], "900 K": [-566, -369, -181, -46]}, "seebeck_coefficient_with_scattering_by_density_of_states_microvolt_per_K": {"300 K": [-374, -184, -51, null], "600 K": [-462, -267, -98, null], "900 K": [-512, -316, -132, 5]}, "seebeck_coefficient_by_axis_microvolt_per_K": {"a": {"300 K": [-421, -229, -86, null], "600 K": [-516, -320, -142, null], "900 K": [-564, -367, -176, -16]}, "b": {"300 K": [-419, -227, -77, null], "600 K": [-510, -314, -137, null], "900 K": [-566, -369, -184, -62]}, "c": {"300 K": [-421, -229, -79, null], "600 K": [-514, -318, -141, null], "900 K": [-567, -370, -183, null]}}, "conductivity_over_relaxation_time_1e18_per_ohm_m_s": {"300 K": [0.05, 0.49, 4.6, null], "600 K": [0.047, 0.47, 4.5, null], "900 K": [0.045, 0.45, 4.3, 28]}, "conductivity_over_relaxation_time_by_axis_1e18_per_ohm_m_s": {"a": {"300 K": [0.04, 0.4, 3.8, null], "600 K": [0.039, 0.39, 3.8, null], "900 K": [0.037, 0.37, 3.6, 18]}, "b": {"300 K": [0.067, 0.66, 6.1, null], "600 K": [0.063, 0.62, 5.9, null], "900 K": [0.059, 0.59, 5.6, 42]}, "c": {"300 K": [0.042, 0.42, 3.9, null], "600 K": [0.04, 0.4, 3.9, null], "900 K": [0.038, 0.38, 3.7, null]}}, "fermi_level_above_the_conduction_band_bottom_eV": {"300 K": [-0.06, 0.01, 0.13, null], "600 K": [-0.18, -0.05, 0.11, null], "900 K": [-0.32, -0.14, 0.08, 0.49]}, "conductivity_mass_in_electron_masses": {"300 K": [0.57, 0.57, 0.61, null], "600 K": [0.6, 0.6, 0.62, null], "900 K": [0.63, 0.63, 0.65, 1.0]}, "seebeck_mass_in_electron_masses": {"300 K": [0.56, 0.57, 0.6, null], "600 K": [0.58, 0.58, 0.59, null], "900 K": [0.58, 0.58, 0.59, 0.51]}, "highest_power_factor_over_relaxation_time_1e10_W_per_m_K2_s": {"300 K": 3.2, "600 K": 8.9, "900 K": 15}, "doping_at_that_power_factor_per_cm3": {"300 K": 4e+19, "600 K": 1e+20, "900 K": 1e+20}, "seebeck_coefficient_at_that_power_factor_microvolt_per_K": {"300 K": -131, "600 K": -137, "900 K": -153}, "gap_of_these_bands_eV": 2.15}, "ground_state": {"method": "r²SCAN", "program": "dft", "energy_above_hull_meV_per_atom": 0, "magnetic_order": "none"}, "notes_on_the_results": {"notes": ["The bands are r²SCAN's, corrected by a fit to HSE06's own levels at 34 k-points. Near the edges the fit misses a point that is left out of it by about 4 meV, on average.", "The bands have a gap of 2.15 eV, against a gap of 1.63 eV in r²SCAN with spin–orbit coupling. HSE06 places f bands only roughly, so these results would be unreliable if the narrow f bands of La lay near a band edge, which this calculation doesn't tell.", "The sums count the calculated bands' states within 1.2 eV of the band edges, with BoltzTraP2's limit on the Fermi function's argument (fd._FD_XMAX) set to 60. For the second set, our script finds the mean squared velocity at each energy in bins of 0.005 meV, on up to eight randomly shifted k-meshes.", "BoltzTraP2 interpolated the bands from 210 k-points that symmetry leaves distinct, and misses further points near the edges by about 5 meV. The crystal's lattice planes lie up to 13.3 Å apart, so each k-point near a band edge was put on a line of 12 across the zone, at right angles to those planes. As a check, the sums were repeated with lines of half as many, and with a Fourier series that is smoother from one line to the next, each time with other random shifts. That changes the given tables of Seebeck coefficients and conductivities by 3% or less, with a coefficient's size taken as at least 86 μV/K and at most 500. Any that it changes by over 5%, or doesn't give, is null, as is an axis's coefficient wherever its conductivity is. So is any mass or power factor that rests on one, or itself changes by over 10%, or whose best doping isn't settled.", "A Seebeck coefficient is also null where the Fermi level would lie over 0.5 eV beyond the gap, which wasn't calculated."]}, "run_times": {"this_property": ["r²SCAN+SOC single point with band energies, 7 runs (28 atoms, 20 k-points): from 27 s (bands at 3 k-points) to 2.7 min (bands at 49 k-points) on 16 vCPUs (AMD EPYC), summing to 9.1 min.", "Gaussian-process model of a hybrid's correction to the bands, 3 runs: 1 s each on 4 vCPUs (Intel Xeon), summing to 3 s.", "HSE06+SOC single point with band energies, 4 runs (28 atoms, 6 k-points, light settings): from 1.9 min (bands at 6 k-points) to 2.9 min (bands at 9 k-points) on 32 vCPUs (AMD EPYC), summing to 9.7 min.", "r²SCAN+SOC single point with band energies, 2 runs (28 atoms, 20 k-points, bands at 52 k-points): 2.1 to 5.2 min each on 16 vCPUs (Intel Xeon).", "BoltzTraP2, band interpolation and Boltzmann transport, 3 runs (28 atoms, 22 bands): from 18 s to 23 s (both of those: 210 irreducible k-points) on 4 vCPUs (Intel Xeon), summing to 61 s.", "Together these used 9.7 vCPU-hours."]}}